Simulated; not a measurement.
{"formula": "Ta2VW", "space_group": "Fm-3m", "property": "relaxed structure and formation energy", "method": {"name": "r²SCAN", "program": "dft", "known_error": "On magnetic metals in our tests, it missed measured formation enthalpies by 0.08 eV per atom and volumes by 2% on average. Its competing phases and elements may have used any of our builds. Put on one zero, their energies agreed within 0.13 meV per atom in nine of ten, but about one magnetic run in fifty ended in another state."}, "notes": ["A learned potential took the relaxation's first steps, and DFT finished it. No distortion of lower symmetry was looked for, except any that an order of spins or orbitals brings, so the crystal may be unstable against one.", "The values with spin–orbit coupling rest on a further run, with no atom moved and the spins started along c. All the others leave it out.", "The hull is built from a list of measured and predicted phases of these elements, in the same method. Most of those were relaxed by a learned potential and then loosely by DFT, which in a few left the potential's cell as it was.", "In our tests the cohesive energies of 22 transition metals missed by 0.4 eV per atom on average, and a compound carries its elements' errors in proportion.", "The states at the Fermi level are averaged over about 0.1 eV.", "The formation energy is relative to bcc Ta, bcc V and bcc W.", "Our list of phases has no other structure of this formula, so none was compared.", "r²SCAN can give a metal moments that are too large, or that the real one lacks, and can choose the wrong order."], "caution": "Some of these results are doubtful; see the notes after them.", "structure": {"cell": {"a": 6.429}, "sites": [["Ta", "8c", 0.25, 0.25, 0.25], ["V", "4a", 0, 0, 0], ["W", "4b", 0.5, 0.5, 0.5]], "relaxed_in": "r²SCAN", "before_relaxation": {"source": "a calculated one from the Alexandria database", "space_group": "Fm-3m", "cell": {"a": 6.427}, "sites": [["Ta", "8c", 0.25, 0.25, 0.25], ["V", "4a", 0, 0, 0], ["W", "4b", 0.5, 0.5, 0.5]]}}, "values": {"formation_energy_eV_per_atom": -0.073, "energy_above_hull_meV_per_atom": 52, "cohesive_energy_eV_per_atom": 7.21, "band_gap_eV": 0.0, "states_at_fermi_level_per_eV_per_atom": 0.72, "unenhanced_sommerfeld_coefficient_mJ_per_K2_per_mol_of_atoms": 1.69, "density_g_per_cm3": 14.92, "volume_Å3_per_atom": 16.6, "magnetic_order": "antiferromagnetic", "kind_of_order_is_decided_in_this_method": true, "net_moment_μB_per_formula_unit": 0.0, "formation_energy_with_spin_orbit_eV_per_atom": -0.073, "band_gap_with_spin_orbit_eV": 0.0, "states_at_fermi_level_with_spin_orbit_per_eV_per_atom": 0.67, "dimensions_of_bonding": 3, "is_polar": false, "nearest_neighbours_Å": {"Ta–V": 2.78, "Ta–W": 2.78}, "neighbours": {"Ta": "4 V at 2.78 Å, 4 W at 2.78 Å and 6 Ta at 3.21 Å", "V": "8 Ta at 2.78 Å and 6 W at 3.21 Å", "W": "8 Ta at 2.78 Å and 6 V at 3.21 Å"}, "lowest_mixture_of_other_formulas": [{"formula": "Ta2W", "space_group": "I4/mmm", "share_of_atoms": 0.5, "formation_energy_eV_per_atom": -0.079, "structure_is_from": "Alexandria"}, {"formula": "Ta2V3W", "space_group": "R-3m", "share_of_atoms": 0.5, "formation_energy_eV_per_atom": -0.171, "structure_is_from": "Alexandria"}], "energy_above_that_mixture_meV_per_atom": 52}, "notes_on_the_results": {"notes": ["In its magnetic order, a distortion strains the crystal by up to 0.5%, which is averaged out in the structure that is given."]}, "run_times": {"relaxation_and_ground_state": ["The learned potential PET-OMat, first guess at the structure, which DFT may not use (4 atoms): 11 s on 4 vCPUs (AMD EPYC).", "r²SCAN single point, 7 runs: from 5 s (4 atoms, 8×8×8 k-mesh, light settings) to 18 s (16 atoms, 128 k-points, spin-polarised, light settings) on 4 vCPUs (AMD EPYC), summing to 69 s.", "r²SCAN single point (8 atoms, 864 k-points, spin-polarised): 13 s on 16 vCPUs (AMD EPYC).", "r²SCAN relaxation (4 atoms, 8×8×8 k-mesh, spin-polarised, 4 steps): 10 s on 4 vCPUs (AMD EPYC).", "r²SCAN relaxation, 2 runs (spin-polarised, 5 steps): 9 s (4 atoms, 15×15×15 k-mesh) and 10 s (8 atoms, 256 k-points) on 16 vCPUs (AMD EPYC).", "r²SCAN single point with band energies (8 atoms, 864 k-points, bands at 180 k-points, spin-polarised): 18 s on 16 vCPUs (AMD EPYC).", "r²SCAN single point with density of states (8 atoms, 196 k-points, 1,568-point k-mesh for the density of states, spin-polarised): 12 s on 16 vCPUs (AMD EPYC).", "r²SCAN+SOC single point with density of states (8 atoms, 196 k-points, 1,568-point k-mesh for the density of states): 58 s on 16 vCPUs (AMD EPYC).", "Together these used 38 vCPU-minutes."]}}